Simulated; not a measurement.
{"formula": "Ca2PdAs", "space_group": "P2_1/m", "property": "relaxed structure and formation energy", "method": {"name": "r²SCAN", "program": "dft", "known_error": "On compounds other than oxides and halides in our tests, it missed measured formation enthalpies by 0.06 eV per atom and volumes by 1.6% on average. Its competing phases and elements may have used any of our builds. Put on one zero, their energies agreed within 0.13 meV per atom in nine of ten, but about one magnetic run in fifty ended in another state."}, "notes": ["A learned potential took the relaxation's first steps, and DFT finished it. No distortion of lower symmetry was looked for, except any that an order of spins or orbitals brings, so the crystal may be unstable against one.", "The hull is built from a list of measured and predicted phases of these elements, in the same method. Most of those were relaxed by a learned potential and then loosely by DFT, which in a few left the potential's cell as it was.", "In our tests the cohesive energies of 22 transition metals missed by 0.4 eV per atom on average, and a compound carries its elements' errors in proportion.", "The states at the Fermi level are averaged over about 0.1 eV.", "A label such as Ca1 counts that element's sites, in the structure's order.", "The formation energy is relative to fcc Ca, fcc Pd (ferromagnetic in r²SCAN, unlike the real metal; the moments lower that metal by about 10 meV per Pd atom) and black As (not its usual form).", "Our list of phases has no other structure of this formula, so none was compared."], "values": {"formation_energy_eV_per_atom": -0.993, "energy_above_hull_meV_per_atom": 136, "cohesive_energy_eV_per_atom": 3.78, "band_gap_eV": 0.0, "states_at_fermi_level_per_eV_per_atom": 0.58, "unenhanced_sommerfeld_coefficient_mJ_per_K2_per_mol_of_atoms": 1.37, "density_g_per_cm3": 4.53, "volume_Å3_per_atom": 23.95, "magnetic_order": "none", "dimensions_of_bonding": 3, "is_polar": false, "nearest_neighbours_Å": {"Pd–As": 2.63, "Ca–Pd": 2.97}, "neighbours": {"Ca1": "3 Pd (1 at 2.97 and 2 at 3.11 Å), 4 As (1 at 3.00, 1 at 3.05 and 2 at 3.08 Å) and 4 Ca (2 at 3.70 and 2 at 3.76 Å)", "Ca2": "4 Pd (1 at 2.98, 2 at 3.08 and 1 at 3.18 Å), 3 As (1 at 3.03 and 2 at 3.16 Å) and 6 Ca (2 at 3.69, 2 at 3.76 and 2 at 3.83 Å)", "Pd": "2 As at 2.63 Å (114° apart) and 7 Ca at 2.97 to 3.18 Å", "As": "2 Pd at 2.63 Å (114° apart) and 7 Ca at 3.00 to 3.16 Å"}, "lowest_mixture_of_other_formulas": [{"formula": "Ca3As2", "space_group": "Pnma", "share_of_atoms": 0.625, "formation_energy_eV_per_atom": -1.376, "structure_is_from": "our own calculations"}, {"formula": "CaPd2", "space_group": "Fd-3m", "share_of_atoms": 0.375, "formation_energy_eV_per_atom": -0.716, "structure_is_from": "the Materials Project"}], "energy_above_that_mixture_meV_per_atom": 136}, "structure": {"cell": {"a": 5.732, "b": 4.429, "c": 7.997, "beta": 109.26}, "sites": [["Ca", "2e", 0.2014, 0.25, 0.422], ["Ca", "2e", 0.7111, 0.25, 0.933], ["Pd", "2e", 0.1616, 0.25, 0.7834], ["As", "2e", 0.6475, 0.25, 0.2942]], "relaxed_in": "r²SCAN", "before_relaxation": {"source": "a calculated one from the Alexandria database", "space_group": "P2_1/m", "cell": {"a": 5.752, "b": 4.458, "c": 8.038, "beta": 109.31}, "sites": [["Ca", "2e", 0.203, 0.25, 0.4225], ["Ca", "2e", 0.7128, 0.25, 0.9322], ["Pd", "2e", 0.1593, 0.25, 0.7838], ["As", "2e", 0.6472, 0.25, 0.2934]]}}, "notes_on_the_results": {"notes": ["Through its 4 As, Ca1 shares edges with 5 Ca, and corners with 14 Ca (Ca–As–Ca 75 to 154°). Through its 3 As, Ca2 shares edges with 3 Ca, and corners with 12 Ca (Ca–As–Ca 75 to 154°). That count leaves out Pd.", "No moments survive from a start with parallel spins. The first, coarse run had moments, which died in the relaxation."]}, "run_times": {"relaxation_and_ground_state": ["The learned potential PET-MAD, first guess at the structure, which DFT may not use (8 atoms): 10 s on 4 vCPUs (AMD EPYC).", "r²SCAN single point, 2 runs (8 atoms): 17 s (200 k-points, light settings) and 21 s (48 k-points, spin-polarised) on 4 vCPUs (Intel Xeon).", "r²SCAN single point, 2 runs (8 atoms): 5 s (200 k-points, spin-polarised, light settings) and 8 s (480 k-points) on 16 vCPUs (AMD EPYC).", "r²SCAN relaxation (8 atoms, 210 k-points, spin-polarised, 5 steps): 30 s on 16 vCPUs (AMD EPYC).", "r²SCAN single point with band energies (8 atoms, 252 k-points, bands at 327 k-points): 15 s on 16 vCPUs (AMD EPYC).", "Together these used 19 vCPU-minutes."]}}